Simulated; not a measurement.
{"formula": "ZrGeSeS3", "space_group": "Cmc2_1", "property": "lattice thermal conductivity", "of": {"temperature_K": 600}, "method": {"name": "the phonons' Boltzmann equation with three-phonon, four-phonon and isotope scattering, and wave-like tunnelling between branches, on forces from r²SCAN+rVV10", "program": "The DFT code, phono3py 4.13 and FourPhonon 1.3, with our own scripts for the force constants", "known_error": "In our test of r²SCAN+rVV10 near 300 K on 14 crystals of layers or chains, and none of molecules, it was typically a factor of 1.4 from the measured value, and mostly too high."}, "notes": ["Se and S are ordered here on sites with like surroundings, over which a real sample may mix them at random. The conductivity is the ordered model's. Scattering by disorder is left out, so the disordered alloy's may be several times lower, above all where it mixes unlike masses.", "The conductivity is a mean over directions, for the perfect lattice as it is at 0 K, whether or not that survives to this temperature.", "The force constants were fitted to the forces in 118 randomly displaced supercells, with Born charges found by perturbation theory with r²SCAN.", "Across weak bonds the value is the least sure: in three layered crystals, other random supercells moved it by 11 to 24%, and the ratio of the best direction to the worst by up to 37%.", "The strongest bonds set the cubic forces' share, which says little of a loosely held atom.", "The carriers' medians are weighted by the heat that each mode carries, and that of the free path needn't be the product of the other two. These medians follow whichever modes still carry the heat, so more scattering can raise them.", "The carriers' speed along a direction is only its part that way, and the figures that name no direction are of the mean.", "Branches are counted from the lowest at each wavevector.", "The phonons' mesh has 850 wavevectors, and a listed mode's share of the heat is that of all its equivalent wavevectors together. The modes nearest Γ also stand for the longer waves that the mesh misses, so their shares, and those of the lowest frequencies, depend on the mesh.", "Tunnelling between branches is in the conductivity, and is left out of the shares of the heat and of the medians.", "An element's sites are numbered in the order in which the structure lists them.", "Wavevectors q are in the reciprocal axes of the conventional cell. After ≡ comes the shortest equivalent one."], "caution": "The crystal's structure or ground state is in some doubt; see the notes after the results.", "values": {"conductivity_W_per_m_K": 4.6, "conductivity_by_axis_W_per_m_K": {"a": 10, "b": 0.77, "c": 2.7}, "isotopically_pure_conductivity_W_per_m_K": 4.7, "conductivity_in_100_nm_grains_W_per_m_K": 3.4, "conductivity_by_axis_within_one_100_nm_grain_W_per_m_K": {"a": 7.8, "b": 0.46, "c": 1.9}, "frequency_below_which_heat_is_carried_in_100_nm_grains_cm-1": {"50%": 68, "90%": 150}, "percent_of_heat_by_the_lowest_three_branches_in_100_nm_grains": 49, "lattice_thermal_diffusivity_mm2_per_s": 2.6, "isochoric_heat_capacity_MJ_per_m3_K": 1.8, "heat_carriers": {"median_free_path_nm": 23, "median_speed_km_per_s": 2.3, "median_lifetime_ps": 8.8, "percent_of_heat_capacity_that_carries_half_the_heat": 2.6}, "heat_carriers_along_the_best_direction": {"median_speed_km_per_s": 2.2, "median_lifetime_ps": 7.5, "percent_of_heat_capacity_that_carries_half_the_heat": 2.7}, "heat_carriers_along_the_worst_direction": {"median_speed_km_per_s": 1.3, "median_lifetime_ps": 30, "percent_of_heat_capacity_that_carries_half_the_heat": 0.12}, "frequency_below_which_heat_is_carried_cm-1": {"50%": 59, "90%": 137}, "percent_of_heat_by_frequency_cm-1": {"0 to 20": 10, "20 to 40": 22, "40 to 60": 18, "60 to 80": 16, "80 to 100": 10, "100 to 120": 8, "120 to 140": 6, "140 to 160": 3, "160 to 180": 2, "over 180": 4}, "percent_of_heat_by_branch": {"1": 17, "2": 18, "3": 23, "4": 7, "5": 7, "6": 4, "7 to 36": 24}, "modes_that_carry_the_most_heat": [{"branch": 3, "at": "q = (1/17, 1/5, 1/5)", "equivalent_wavevectors": 8, "frequency_cm-1": 39, "speed_km_per_s": 4.4, "lifetime_ps": 21, "percent_of_heat": 2.1}, {"branch": 3, "at": "q = (1/17, 1/5, 0)", "equivalent_wavevectors": 4, "frequency_cm-1": 32, "speed_km_per_s": 5.1, "lifetime_ps": 30, "percent_of_heat": 2.1}, {"branch": 3, "at": "q = (1/17, 0, 0)", "equivalent_wavevectors": 2, "frequency_cm-1": 30, "speed_km_per_s": 5.5, "lifetime_ps": 40, "percent_of_heat": 1.9}, {"branch": 3, "at": "q = (1/17, 0, 1/5)", "equivalent_wavevectors": 4, "frequency_cm-1": 38, "speed_km_per_s": 4.6, "lifetime_ps": 26, "percent_of_heat": 1.7}, {"branch": 2, "at": "q = (1/17, 0, 0)", "equivalent_wavevectors": 2, "frequency_cm-1": 14, "speed_km_per_s": 2.6, "lifetime_ps": 150, "percent_of_heat": 1.6}, {"branch": 2, "at": "q = (0, 0, 1/5)", "equivalent_wavevectors": 2, "frequency_cm-1": 17, "speed_km_per_s": 2.6, "lifetime_ps": 98, "percent_of_heat": 1.3}, {"branch": 3, "at": "q = (0, 1/5, 0)", "equivalent_wavevectors": 2, "frequency_cm-1": 13, "speed_km_per_s": 2.7, "lifetime_ps": 120, "percent_of_heat": 1.1}, {"branch": 2, "at": "q = (0, 1/5, 1/5)", "equivalent_wavevectors": 4, "frequency_cm-1": 19, "speed_km_per_s": 2.4, "lifetime_ps": 59, "percent_of_heat": 1.0}], "heat_capacity_weighted_anharmonic_linewidth_percent_of_frequency": 2.3, "that_linewidth_without_four_phonon_scattering_percent": 1.3, "cubic_forces_at_classical_thermal_displacements_percent_of_harmonic": 23, "four_phonon_percent_of_heat_carrying_phonons_scattering": 13, "tunnelling_percent_of_conductivity": 3}, "structure": {"cell": {"a": 3.624, "b": 14.328, "c": 10.374}, "sites": [["Zr", "4a", 0, 0.1512, 0], ["Ge", "4a", 0, 0.2805, 0.2076], ["Se", "4a", 0, 0.216, 0.4263], ["S", "4a", 0, 0.1177, 0.7422], ["S", "4a", 0, 0.4085, 0.6614], ["S", "4a", 0, 0.4793, 0.4863]], "relaxed_in": "r²SCAN+rVV10", "starting_structure": "a calculated one from the Open Quantum Materials Database"}, "ground_state": {"method": "r²SCAN+rVV10", "program": "dft", "energy_above_hull_meV_per_atom": 76, "magnetic_order": "none"}, "notes_on_the_results": {"notes": ["The conductivity would be 18% higher without four-phonon scattering, and 8% lower in the relaxation-time approximation.", "Our own correction for the longest sound waves, which phono3py's mesh samples poorly, gives 8% of the conductivity.", "The grains' walls are taken to scatter every phonon. The conductivity in grains includes 0.14 W/(m K) of tunnelling, which was calculated again with the walls' scattering added to the modes' widths. The values by axis within one grain include tunnelling.", "Tunnelling isn't calculated again for the mean values without four-phonon scattering and with one isotope of each element, but is held at 0.14 W/(m K).", "By the fitted force constants, the lowest optical mode at Γ is 51 cm⁻¹, with 43% of its kinetic energy on S (19% on S2 and 13% on S3), 33% on Ge, 13% on Se and 10% on Zr; and the lowest mode of the waves that double the cell, at the zone-boundary point q = (1, 0, 0) ≡ (0, 1, 0), is 25 cm⁻¹, moving the atoms mostly along c, with 27% of its kinetic energy on Zr, 27% on S, 24% on Se and 23% on Ge. Under 40 cm⁻¹ the fit can be off by tens of cm⁻¹, and can hide a weak instability. A mode can be low because its atoms are heavy, so these shares needn't show which atom is held most loosely.", "A separate calculation of its harmonic spectrum, by frozen waves, found no imaginary mode at its own wavevectors.", "The remaining notes are on the crystal's structure and ground state.", "At its size, the gap in r²SCAN+rVV10 is typically 20 to 40% too narrow, by our tests, and can be under half the real one."]}, "run_times": {"this_property": ["Drawing of randomly displaced supercells: 1 s on 4 vCPUs (Intel Xeon).", "r²SCAN+rVV10 single point, 122 runs: from 7 s (36 atoms, 2×2×2 k-mesh) to 51 s (60 atoms, 24 k-points) on 16 vCPUs, summing to 29 min.", "r²SCAN DFPT permittivity and Born charges with their ground state (12 atoms, 96 k-points, 324-point k-mesh for the density and further k-points of its own for the field's response): 63 s on 16 vCPUs (AMD EPYC).", "phono3py and FourPhonon, phonon Boltzmann transport with three-phonon scattering and randomly sampled four-phonon processes, after a fit of force constants to given forces (12 atoms, 850 three-phonon q-points): 6.0 min on 16 vCPUs (AMD EPYC).", "Together these used 9.6 vCPU-hours."]}}